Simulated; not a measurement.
{"property": "XPS core-level shifts at a defect", "host": "α-Al₂O₃", "formula": "Al2O3", "space_group": "R-3c", "defect": "F on a site of O next to Zn on a site of Al", "symbol": "F_O–Zn_Al(-2)", "charge": -2, "series": ["Core-level shifts of F in α-Al₂O₃", "Core-level shifts of Zn in α-Al₂O₃", "Core-level shifts of the host's atoms around a guest on a site of O next to Zn on a site of Al in α-Al₂O₃"], "method": "Every value is calculated by DFT, and not measured, in the plane-wave PAW program VASP 6.6.1. The cell has 190 sites, on a lattice from r²SCAN in our DFT code, with one mean-value k-point, a cutoff of 410 eV, a finer grid for the density than usual and the PAW files Al_GW, F, O and Zn. The start is the lowest state of this charge in an earlier search of many sites, shapes and spins, in r²SCAN and HSE06. Its relaxation is in the meta-GGA r²SCAN, as a closed shell. That state's bonds, charges and core levels are used to choose at most three atoms, within 5.5 Å of the defect. On that structure, r²SCAN, the screened hybrid HSE06 and the GGA PBEsol give each one's binding energy as the difference of two total energies (ΔSCF), without and with a whole core hole. Its electron leaves the cell, the valence electrons relax, and the atoms and the other core electrons are held. The hole has no spin, and there is no spin–orbit coupling. Such an energy holds a constant of the PAW file, so only its shift is given, from a reference in the same supercell. Our own code aligns each cell with the perfect one by its far atoms' core levels, and takes out the potential of a charged defect's images, as Kumagai and Oba's point charges (Phys. Rev. B 89, 195205) in the crystal's calculated static permittivity. Bader charges are from critic2, with the smooth valence density summed in the whole density's basins, so they can differ from all-electron ones. The warm-ups start from neutral atoms' density, which in a charged cell draws a harmless warning from VASP's mixer (BRMIX).", "definitions": "A positive shift is to a higher binding energy. It's that between two peaks of one sample, with one Fermi level, in the limit of few defects. A defect that moves the Fermi level also moves all the peaks together, which isn't counted. A charged defect's own potential is counted, with no screening by free carriers or by a nearby defect of the other sign. The initial-state part is from the Kohn–Sham core level in the ground state, and the screening part is the rest, which is negative where the electrons screen the hole better than at the reference. The final state is the one that an SCF with a closed shell reached, and there are no satellites, widths or intensities. Few atoms lie beside a dilute defect, so a shift doesn't show that its peak could be seen. A small v is a vacancy.", "lab_check": "This method missed its lab check, whose mark was a mean miss of 25%. On 36 shifts of a host's atom with one or two known bonds changed, r²SCAN's mean miss was 0.63 eV, or 56% of the measured shifts' mean size (59% in HSE06 and 52% in PBEsol). Of the 34 that were measured at 0.3 eV or more, it gave 33 the right sign and 1 almost no shift, but it gave the smaller shift of Si–H in silicon the wrong sign. All are lines of O, C, Si, Ge or As, so no metal's line was checked, and none was measured at a lone defect in a bulk crystal. They are of the same bond at a surface, at an interface or in a film, where its strain, screening and charge differ. Our shift was too large in 13 of the 14 where our defect was charged (mostly O–H), and too small in 15 of the 22 where it was neutral. On 6 shifts between two forms of a guest, mostly in heavily doped or implanted samples, r²SCAN's mean miss was 2.55 eV (89%), with every sign right. Most of that miss is from two shifts in SiO₂ between forms of opposite charge, which it made about 2.5 times too large.", "known_error": "In our tests in r²SCAN, a cell about twice as large moved 35 shifts at 16 charged defects by a mean 0.02 eV (1.5% of their mean size) and at most 0.08, and 12 shifts at 6 neutral ones by a mean 0.04 eV (6%) and at most 0.15, at a deep defect in silicon. A cutoff of 600 eV with harder PAW files for the light elements moved 20 shifts by a mean 0.01 eV (0.7%). Like atoms' core levels in the perfect cells differ by up to 0.04 eV, and mostly by under 0.01, so a shift of under 0.1 eV means little. Searching 61 defects again, with three times the random moves, found a lower state at 7 of their 183 stable charges (4%).", "notes": ["In our tests on a few gas molecules, the frozen core of this PAW file for Al put two Al 2p shifts a mean 0.15 eV (12%) off all-electron ΔSCF's in PySCF."], "lines": [{"line": "F 1s", "atom": "F1", "which": "the defect's own F", "neighbours_in_r²SCAN": "3 Al at 1.77 to 2.29 Å, 3 O at 2.16 to 2.29 Å and 1 Zn at 2.17 Å", "Bader_charge_in_r²SCAN_e": -0.94, "against": "the line of F_O(+1) in the same crystal", "shift_eV": {"r²SCAN": -4.58, "HSE06": -4.53, "PBEsol": -4.34}, "agreement_between_methods": "The three methods agree on the sign. They span 0.24 eV, or 5% of their mean size.", "parts_in_r²SCAN_eV": {"initial_state": -4.29, "screening": -0.29}, "alignment_and_images_included_in_r²SCAN_eV": -1.02, "reference_sites_in_r²SCAN": [{"neighbours": "4 Al at 1.94 to 2.18 Å", "Bader_charge_e": -0.94}]}, {"line": "Zn 2p", "atom": "Zn2", "which": "the defect's own Zn", "neighbours_in_r²SCAN": "3 O at 1.98 to 2.53 Å and 1 F at 2.17 Å", "Bader_charge_in_r²SCAN_e": 0.22, "against": "the line of Zn_Al(-1) in the same crystal", "shift_eV": {"r²SCAN": -0.44, "HSE06": -0.5, "PBEsol": -0.47}, "agreement_between_methods": "The three methods agree on the sign. They span 0.06 eV, or 13% of their mean size.", "parts_in_r²SCAN_eV": {"initial_state": 0.4, "screening": -0.84}, "alignment_and_images_included_in_r²SCAN_eV": -0.3, "reference_sites_in_r²SCAN": [{"neighbours": "6 O at 1.94 to 2.19 Å", "Bader_charge_e": 1.35}]}, {"line": "Al 2p", "atom": "Al3", "which": "the Al whose bonds the defect changes most, or one of several such, which is on or near a site of its own, 1.8 Å from the nearest part of the defect", "neighbours_in_r²SCAN": "1 F at 1.77 Å and 5 O at 1.89 to 2.05 Å", "Bader_charge_in_r²SCAN_e": 2.51, "against": "the line of Al in the perfect crystal", "shift_eV": {"r²SCAN": -0.7, "HSE06": -0.67, "PBEsol": -0.69}, "agreement_between_methods": "The three methods agree on the sign. They span 0.03 eV, or 4% of their mean size.", "parts_in_r²SCAN_eV": {"initial_state": -0.41, "screening": -0.29}, "alignment_and_images_included_in_r²SCAN_eV": -0.66, "reference_sites_in_r²SCAN": [{"neighbours": "6 O at 1.86 to 1.97 Å", "Bader_charge_e": 2.52}]}], "structure_in_r²SCAN": {"shape": "One F lies between the sites, with 3 Al at 1.77 to 2.29 Å, 3 O at 2.16 to 2.29 Å and 1 Zn at 2.17 Å. One Zn lies 0.90 Å from a 6-fold site of Al, with 3 O at 1.98 to 2.53 Å and 1 F at 2.17 Å. A 4-fold site of O is empty, 1.35 Å from the F and 1.27 Å from the Zn. Those two atoms are 2.17 Å apart.", "largest_force_eV_per_Å": 0.03, "triplet_above_the_closed_shell_at_this_structure_and_k_point_eV": 3.29, "nearest_and_most_shifted_atoms": {"columns": "atom, x, y and z (Å from the defect's middle), Bader charge (e), and initial-state shift (eV; Al 2p, F 1s, O 1s and Zn 2p) from its own site in the perfect crystal, or for one of the defect's own atoms from its reference", "rows": ["F1 0.163 0.979 0.537 -0.94 -4.29", "Zn2 0.232 -1.040 -0.253 +0.22 +0.40", "Al3 0.554 1.502 -1.112 +2.51 -0.41", "Al4 -1.787 0.008 -1.593 +2.37 -1.01", "O5 -0.283 -2.955 -0.334 -1.61 -1.08", "Al6 -1.854 0.043 1.082 +2.50 -0.55", "O7 2.253 -1.158 -0.323 -1.60 -0.97", "O8 -1.274 1.590 2.027 -1.67 -1.05", "Al9 0.502 1.413 2.661 +2.53 -0.67", "O10 1.441 -0.025 2.126 -1.64 -2.12", "O11 -0.238 3.056 -0.334 -1.68 -0.84", "O12 2.286 1.373 -0.358 -1.68 -0.99", "O13 -2.537 1.311 -0.250 -1.70 -0.42", "O14 -0.994 -1.271 1.953 -1.65 -1.38", "O15 -2.652 -1.252 -0.296 -1.71 -0.83", "O16 -0.913 1.451 -2.448 -1.71 -0.54", "O17 1.290 -2.653 1.986 -1.65 -1.78", "Al18 0.553 -1.318 3.053 +2.53 -1.33"]}, "references": {"F_O(+1)": "One F lies on a 4-fold site of O, with 4 Al at 1.94 to 2.18 Å.", "Zn_Al(-1)": "One Zn lies on a 6-fold site of Al, with 6 O at 1.94 to 2.19 Å."}, "primitive_cell_Å": ["-4.7596 0.0000 0.0000", "2.3798 -4.1219 0.0000", "-2.3798 1.3740 4.3321"], "supercell_matrix": [[-2, -3, -1], [0, 2, -1], [3, 0, -1]], "nearest_image_Å": 12.7}, "run_times": ["r²SCAN relaxation in VASP, with core levels and a triplet's single point, 3 runs (190 atoms): 574 to 1,694 s each on 16 vCPUs (AMD EPYC).", "r²SCAN relaxation of the perfect cell in VASP, with core levels (190 atoms): 185 s on 16 vCPUs (Intel Xeon).", "r²SCAN single point in VASP, and its Bader charges in critic2, 4 runs (190 atoms): 348 to 443 s each on 16 vCPUs (AMD EPYC).", "r²SCAN single points without a core hole and with each, in VASP, from a semilocal warm-up, 5 runs (190 atoms): 323 to 1,228 s each on 16 vCPUs (AMD EPYC, Intel Xeon).", "HSE06 single point without a core hole, in VASP, from a semilocal warm-up, 4 runs (190 atoms): 898 to 1,109 s each on 16 vCPUs (AMD EPYC, Intel Xeon).", "HSE06 single point with a core hole, in VASP, from a semilocal warm-up, 7 runs (190 atoms): 886 to 1,426 s each on 16 vCPUs (AMD EPYC, Intel Xeon).", "PBEsol single points without a core hole and with each, in VASP, from a semilocal warm-up, 5 runs (190 atoms): 172 to 562 s each on 16 vCPUs (AMD EPYC).", "PBEsol single point without a core hole, in VASP, from a semilocal warm-up (190 atoms): 137 s on 16 vCPUs (AMD EPYC)."]}